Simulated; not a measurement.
{"formula": "CdZn4Se5", "space_group": "P3m1", "property": "band gap under pressure", "method": {"name": "r²SCAN, from cells of slightly less and more volume with the shape and atoms relaxed, at 0 K", "program": "dft", "known_error": "In our tests of r²SCAN on nine mostly stiff crystals without moments, the gap's dE/d ln V was on average 1.0 eV from the measured one and its dE/dP 7 meV per GPa, though a soft crystal's error per GPa can be many times that."}, "notes": ["The remaining notes are on the crystal's structure and ground state.", "The gap in r²SCAN is typically 20 to 30% too narrow, by our tests."], "caution": "The crystal's structure or ground state is in some doubt; see the notes after the results.", "structure": {"cell": {"a": 4.056, "c": 33.552}, "sites": [["Cd", "1a", 0, 0, 0], ["Cd", "1a", 0, 0, 0.2086], ["Zn", "1a", 0, 0, 0.4083], ["Zn", "1a", 0, 0, 0.6026], ["Zn", "1a", 0, 0, 0.7969], ["Zn", "1b", "1/3", "2/3", 0.1024], ["Zn", "1b", "1/3", "2/3", 0.3112], ["Zn", "1b", "1/3", "2/3", 0.5055], ["Zn", "1b", "1/3", "2/3", 0.6997], ["Zn", "1b", "1/3", "2/3", 0.8938], ["Se", "1a", 0, 0, 0.0787], ["Se", "1a", 0, 0, 0.2872], ["Se", "1a", 0, 0, 0.4816], ["Se", "1a", 0, 0, 0.6758], ["Se", "1a", 0, 0, 0.8701], ["Se", "1b", "1/3", "2/3", 0.1753], ["Se", "1b", "1/3", "2/3", 0.3844], ["Se", "1b", "1/3", "2/3", 0.5787], ["Se", "1b", "1/3", "2/3", 0.773], ["Se", "1b", "1/3", "2/3", 0.9667]], "relaxed_in": "r²SCAN", "starting_structure": "a calculated one from the Alexandria database"}, "values": {"gap_slope_with_pressure_meV_per_GPa": 33.4, "gap_slope_with_log_volume_eV": -2.04, "least_direct_gap_slope_with_log_volume_eV": -2.04, "hydrostatic_bulk_modulus_GPa": 60.9}, "ground_state": {"method": "r²SCAN", "program": "dft", "energy_above_hull_meV_per_atom": 20, "band_gap_eV": 1.35, "magnetic_order": "none"}, "notes_on_the_results": {"notes": ["With 2% less and more volume (steps of 0.02 in ln V), and the shape and atoms relaxed, the pressure changes by +1.27 and −1.16 GPa, which is a bulk modulus of 60.9 GPa. Each 1% of volume changes a by 0.36% and c by 0.28%.", "The r²SCAN gap changes by +41 meV when squeezed and by −41 meV when stretched, so dE/d ln V is −2.04 eV and dE/dP is 33.4 meV per GPa.", "The gap stays direct, so the least direct gap has nearly the same slope.", "The remaining notes are on the crystal's structure and ground state.", "Another structure of this formula, one from the Materials Project in space group I-4m2, lies 11 meV per atom below the crystal."]}, "run_times": {"this_property": ["r²SCAN relaxation in a fixed cell, 5 runs (20 atoms, 144 k-points): from 24 s (2 steps) to 59 s (5 steps) on 16 vCPUs (AMD EPYC), summing to 3.4 min.", "r²SCAN single point with band energies, 3 runs (20 atoms, 36 k-points, bands at 20 k-points): 12 to 14 s each on 16 vCPUs (AMD EPYC), summing to 40 s.", "Together these used 64 vCPU-minutes."]}}